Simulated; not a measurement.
{"formula": "SrSO4", "space_group": "P2_1/c", "property": "relaxed structure and formation energy", "method": {"name": "r²SCAN", "program": "dft", "known_error": "On oxides and halides in our tests, it missed measured formation enthalpies by 0.07 eV per atom and volumes by 1% on average. Its competing phases and elements may have used any of our builds. Put on one zero, their energies agreed within 0.13 meV per atom in nine of ten, but about one magnetic run in fifty ended in another state."}, "notes": ["A learned potential took the relaxation's first steps, and DFT finished it. No distortion of lower symmetry was looked for, except any that an order of spins or orbitals brings, so the crystal may be unstable against one.", "The hull is built from a list of measured and predicted phases of these elements, in the same method. Most of those were relaxed by a learned potential and then loosely by DFT, which in a few left the potential's cell as it was.", "A label such as O1 counts that element's sites, in the structure's order.", "The formation energy is relative to fcc Sr (ferromagnetic in r²SCAN, unlike the real metal; the moments lower that metal by about 8 meV per Sr atom), orthorhombic S₈ and O₂ molecules.", "The gap in r²SCAN is typically 20 to 30% too narrow, by our tests."], "values": {"formation_energy_eV_per_atom": -2.424, "energy_above_hull_meV_per_atom": 0, "cohesive_energy_eV_per_atom": 5.11, "band_gap_eV": 6.86, "gap_is_direct": true, "least_direct_gap_eV": 6.86, "density_g_per_cm3": 3.82, "volume_Å3_per_atom": 13.29, "magnetic_order": "none", "dimensions_of_bonding": 3, "is_polar": false, "nearest_neighbours_Å": {"S–O": 1.47, "Sr–O": 2.56}, "neighbours": {"Sr": "10 O at 2.56 to 3.15 Å", "S": "4 O (1 at 1.47, 2 at 1.48 and 1 at 1.50 Å)", "O1": "1 S at 1.50 Å and 3 Sr (1 at 2.66, 1 at 2.73 and 1 at 2.85 Å)", "O2": "1 S at 1.48 Å and 2 Sr at 2.57 and 2.62 Å", "O3": "1 S at 1.48 Å and 3 Sr (1 at 2.61, 1 at 2.70 and 1 at 3.15 Å)", "O4": "1 S at 1.47 Å and 2 Sr at 2.56 and 2.63 Å"}, "shortest_distances_of_other_pairs_Å": {"Sr–S": 3.27}, "lowest_mixture_of_other_formulas": [{"formula": "SrS2O7", "space_group": "P-1", "share_of_atoms": 0.833, "formation_energy_eV_per_atom": -1.922, "structure_is_by_analogy": true}, {"formula": "SrO", "space_group": "Fm-3m", "share_of_atoms": 0.167, "formation_energy_eV_per_atom": -2.976, "structure_is_from": "the Materials Project"}], "energy_above_that_mixture_meV_per_atom": -327}, "measured": ["Measured on SrSO4 (Pnma): density 3.91 g/cm³ (298 K).", "Measured on SrSO4 (α, rhombic, Pnma): density 3.96 g/cm³ (293 K).", "Measured on SrSO4 (phase not stated): density 3.96 g/cm³ (orthorhombic).", "Measured on SrSO4 (Pnma): formation enthalpy -1453.1 kJ/mol, or -2.5101 eV/atom (298 K).", "Measured on SrSO4 (Pnma): formation enthalpy -1453.1 kJ/mol (298 K).", "Measured on SrSO4 (Pnma): volume 12.78 Å³/atom (diffraction)."], "structure": {"cell": {"a": 6.6, "b": 7.17, "c": 8.452, "beta": 127.11}, "sites": [["Sr", "4e", 0.179, 0.1614, 0.2797], ["S", "4e", 0.3062, 0.6658, 0.1943], ["O", "4e", 0.1272, 0.6732, 0.6246], ["O", "4e", 0.2059, 0.5151, 0.2484], ["O", "4e", 0.3179, 0.6107, 0.0311], ["O", "4e", 0.4338, 0.2168, 0.1355]], "relaxed_in": "r²SCAN", "before_relaxation": {"source": "a guess, made by putting other elements into another crystal's structure, and relaxing or resizing it with learned potentials", "space_group": "P2_1/c", "cell": {"a": 6.598, "b": 7.157, "c": 8.41, "beta": 126.71}, "sites": [["Sr", "4e", 0.1804, 0.1607, 0.2801], ["S", "4e", 0.3047, 0.6656, 0.1932], ["O", "4e", 0.1251, 0.6737, 0.6229], ["O", "4e", 0.2047, 0.5143, 0.2481], ["O", "4e", 0.3182, 0.6098, 0.0301], ["O", "4e", 0.4373, 0.2181, 0.1375]]}}, "notes_on_the_results": {"notes": ["Through its 10 O, Sr shares faces with 2 Sr, edges with 4 Sr and 3 S, and corners with 2 Sr and 4 S. Through its 4 O, S shares edges with 3 Sr, and corners with 4 Sr.", "Another structure of this formula, a measured one (COD 9004483) in space group Pnma, lies 2 meV per atom above the crystal, which counts as a tie, and its volume is about 3% smaller.", "The relaxed crystal is itself among the listed phases, one built by analogy with a form of SrSeO₄.", "No moments survive from a start with parallel spins.", "The band gap is direct, at Γ."]}, "run_times": {"relaxation_and_ground_state": ["The learned potential PET-MAD, first guess at the structure, which DFT may not use (24 atoms): 18 s on 4 vCPUs (AMD EPYC).", "r²SCAN single point, 2 runs (24 atoms): 8 s (36 k-points, spin-polarised) and 9 s (126 k-points) on 16 vCPUs (AMD EPYC).", "r²SCAN relaxation (24 atoms, 36 k-points, 5 steps): 11 s on 16 vCPUs (AMD EPYC).", "r²SCAN single point with band energies, 2 runs (24 atoms, 36 k-points): 7 s (bands at 20 k-points) and 13 s (bands at 88 k-points) on 16 vCPUs (AMD EPYC).", "Together these used 14 vCPU-minutes."]}}